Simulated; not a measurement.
{"formula": "As2Te3", "space_group": "C2/m", "property": "Seebeck coefficient against doping and temperature", "of": {"carriers": "electrons"}, "method": {"name": "Boltzmann equation at a constant relaxation time, on r²SCAN's bands with spin–orbit coupling and without rVV10", "program": "The DFT code and BoltzTraP2 26.3.1", "known_error": "In our tests on 18 doped crystals with gaps under 1 eV in r²SCAN, it missed 76 measured coefficients by 24 μV/K in the median, and nine in ten by under 100."}, "notes": ["BoltzTraP2 interpolated the bands from 661 k-points that symmetry leaves distinct, and misses further points near the edges by about 6 meV.", "The undoped values hang on the gap, and the coefficient above all on the assumption that electrons and holes have the same relaxation time. At 300 K they hold only for a perfect crystal, since a real one's defects can outnumber so few carriers.", "Each mass is that of one parabolic band with as many electrons and the same conductivity or Seebeck coefficient. Those are of the electrons alone, and count the undoped crystal's own among them.", "The values without an axis are for grains of all orientations side by side. In so low a symmetry the axes are the conductivity's principal ones, which are found anew at each doping and temperature.", "While one sign of carrier conducts, the coefficient depends on how the relaxation time changes with energy, and not on its length. The second set of values has scattering in proportion to the density of states, which in doped crystals missed measurements by more, nearly always falling short, and sometimes had the wrong sign.", "The highest power factor is sought among the dopings of 10¹⁷ to 10²¹ per cm³ that give the coefficient the carriers' own sign, and leave the Fermi level within 0.5 eV of the gap.", "Doping only moves the Fermi level in the static crystal's bands, which is crude at 10²¹ per cm³. Phonon drag and polarons are left out, and whether the crystal can be so doped or so heated isn't calculated.", "The remaining notes are on the crystal's structure and ground state.", "Without spin–orbit coupling, a narrow gap in r²SCAN+rVV10 of a compound of Sb, Te, Hg or Tl can be too wide as well as too narrow.", "With spin–orbit coupling a gap in r²SCAN+rVV10 is usually too narrow, so it needn't be nearer the real one than the gap without."], "caution": "Some of these results are doubtful; see the notes after them.", "structure": {"cell": {"a": 14.626, "b": 4.022, "c": 9.992, "beta": 94.76}, "sites": [["As", "4i", 0.1181, 0, 0.4388], ["As", "4i", 0.2951, 0, 0.8587], ["Te", "4i", 0.1284, 0, 0.9681], ["Te", "4i", 0.2787, 0, 0.336], ["Te", "4i", 0.4649, 0, 0.7119]], "relaxed_in": "r²SCAN+rVV10", "starting_structure": "a measured one from the Crystallography Open Database"}, "values": {"net_doping_per_cm3": [1e+18, 1e+19, 1e+20, 1e+21], "seebeck_coefficient_microvolt_per_K": {"300 K": [-379, -208, -102, -37], "600 K": [-297, -334, -176, -71], "900 K": [-142, -242, -232, -102]}, "seebeck_coefficient_with_scattering_by_density_of_states_microvolt_per_K": {"300 K": [-277, -98, -25, -6], "600 K": [-277, -212, -70, -13], "900 K": [-161, -193, -120, -25]}, "seebeck_coefficient_by_axis_microvolt_per_K": {"best conducting": {"300 K": [-366, -192, -84, -36], "600 K": [-307, -314, -161, -65], "900 K": [-144, -236, -218, -92]}, "second": {"300 K": [-375, -214, -137, -41], "600 K": [-240, -375, -200, -79], "900 K": [-116, -267, -252, -110]}, "third": {"300 K": [-550, -342, -106, -35], "600 K": [-354, -356, -188, -76], "900 K": [-175, -220, -247, -119]}}, "conductivity_over_relaxation_time_1e18_per_ohm_m_s": {"300 K": [0.18, 1.6, 11, 61], "600 K": [0.22, 1.1, 9.3, 59], "900 K": [1.3, 1.6, 8.0, 55]}, "conductivity_over_relaxation_time_by_axis_1e18_per_ohm_m_s": {"best conducting": {"300 K": [0.39, 3.4, 19, 98], "600 K": [0.4, 2.1, 16, 91], "900 K": [2.1, 2.7, 13, 83]}, "second": {"300 K": [0.11, 0.92, 9.0, 56], "600 K": [0.16, 0.81, 8.0, 57], "900 K": [1.0, 1.3, 7.1, 55]}, "third": {"300 K": [0.032, 0.39, 4.4, 30], "600 K": [0.089, 0.44, 3.9, 29], "900 K": [0.6, 0.75, 3.6, 28]}}, "undoped_seebeck_coefficient_microvolt_per_K": {"300 K": -103, "600 K": -122, "900 K": -126}, "undoped_seebeck_coefficient_with_scattering_by_density_of_states_microvolt_per_K": {"300 K": -353, "600 K": -200, "900 K": -154}, "undoped_seebeck_coefficient_by_axis_microvolt_per_K": {"best conducting": {"300 K": -244, "600 K": -155, "900 K": -130}, "second": {"300 K": 258, "600 K": 35, "900 K": -92}, "third": {"300 K": -457, "600 K": -311, "900 K": -171}}, "undoped_conductivity_over_relaxation_time_1e18_per_ohm_m_s": {"300 K": 0.0011, "600 K": 0.17, "900 K": 1.2}, "undoped_conductivity_over_relaxation_time_by_axis_1e18_per_ohm_m_s": {"best conducting": {"300 K": 0.0022, "600 K": 0.31, "900 K": 2.1}, "second": {"300 K": 0.001, "600 K": 0.14, "900 K": 1.0}, "third": {"300 K": 0.00016, "600 K": 0.066, "900 K": 0.59}}, "undoped_carriers_of_each_sign_per_cm3": {"300 K": 3500000000000000.0, "600 K": 9.5e+17, "900 K": 9.6e+18}, "fermi_level_above_the_conduction_band_bottom_eV": {"300 K": [-0.04, 0.02, 0.12, 0.35], "600 K": [-0.15, -0.05, 0.09, 0.33], "900 K": [-0.16, -0.12, 0.03, 0.31]}, "conductivity_mass_in_electron_masses": {"300 K": [0.16, 0.18, 0.26, 0.46], "600 K": [0.25, 0.26, 0.3, 0.48], "900 K": [0.33, 0.33, 0.36, 0.51]}, "seebeck_mass_in_electron_masses": {"300 K": [0.41, 0.48, 0.79, 1.2], "600 K": [0.68, 0.7, 0.84, 1.2], "900 K": [0.87, 0.88, 0.94, 1.2]}, "highest_power_factor_over_relaxation_time_1e10_W_per_m_K2_s": {"300 K": 11, "600 K": 31, "900 K": 59}, "doping_at_that_power_factor_per_cm3": {"300 K": 9e+19, "600 K": 3e+20, "900 K": 7e+20}, "seebeck_coefficient_at_that_power_factor_microvolt_per_K": {"300 K": -108, "600 K": -124, "900 K": -122}, "gap_of_these_bands_eV": 0.4}, "ground_state": {"method": "r²SCAN+rVV10", "program": "dft", "energy_above_hull_meV_per_atom": 0, "magnetic_order": "none"}, "notes_on_the_results": {"notes": ["The undoped crystal's own electrons and holes change the coefficient by 10 μV/K or more up to 10¹⁸ per cm³ at 600 K and up to 10¹⁹ at 900 K, and the second set's often at heavier doping and lower temperature too. Those values hang on the gap, and on giving electrons and holes the same relaxation time. r²SCAN usually makes a gap too narrow. HSE06 gives these bands a gap of 0.58 eV.", "The bands have a gap of 0.40 eV, against a gap of 0.54 eV without spin–orbit coupling.", "Within 0.3 eV of their bottom, the conduction bands have minima at the zone-boundary point k = (1, 0, −0.5) (one valley), at a point near k = (0.04, 0, 0.33) (2 valleys, 0.10 eV higher), at the zone-boundary point k = (1, 0, −0.5) (one valley, 0.14 eV higher) and at a point near k = (0.79, 0, −0.17) (2 valleys, 0.24 eV higher). Here k is in the reciprocal axes of the conventional cell. Valleys with a barrier of under 15 meV between them count as one."]}, "run_times": {"this_property": ["r²SCAN single point, 2 runs (10 atoms): 6 s (40 k-points) and 17 s (120 k-points) on 4 vCPUs (AMD EPYC).", "r²SCAN single point with band energies, 3 runs (10 atoms, 96 k-points): from 7 s (bands at 86 k-points) to 10 s (bands at 140 k-points) on 16 vCPUs (AMD EPYC), summing to 25 s.", "r²SCAN single point with band energies, 3 runs (10 atoms, 96 k-points): from 11 s (bands at 10 k-points) to 14 s (bands at 26 k-points) on 4 vCPUs (AMD EPYC), summing to 36 s.", "r²SCAN+SOC single point with band energies, 5 runs (10 atoms, 81 k-points): from 53 s (bands at 39 k-points) to 5.7 min (bands at 201 k-points) on 16 vCPUs, summing to 13 min.", "BoltzTraP2, band interpolation and Boltzmann transport (10 atoms, 11 bands, 661 irreducible k-points): 18 s on 4 vCPUs (Intel Xeon).", "BoltzTraP2, band interpolation and search for valleys (10 atoms, 11 bands, 661 irreducible k-points): 16 s on 4 vCPUs (Intel Xeon).", "Together these used 3.8 vCPU-hours."]}}